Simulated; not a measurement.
{"material": "amorphous Zr₆₁Nb₃₉ oxide", "nominal_atomic_percent": {"Nb": 12.21, "O": 68.7, "Zr": 19.09}, "how_its_cells_were_made": "The learned potential PET-MAD-S 1.6 cooled 6 melts of about 99 atoms (starting temperature 3700 to 4100 K) at 82 to 91 K/ps, with its pressure corrected to DFT's, to 45% of their starting temperature, and then to 300 K in a few ps. VASP, in r²SCAN+rVV10 without spin, then relaxed each glass's atoms and volume at 0 K. Springs kept the hot anions from pairing. So fast a quench leaves more disorder than a real glass has, and the composition may really crystallise or unmix.", "cell": "Number 1 of 6. One cell's values scatter about the glass's.", "atoms_in_the_cell": {"Nb": 12, "O": 68, "Zr": 19}, "structure": {"method": "A learned potential's quench, last relaxed in r²SCAN+rVV10 by our DFT code.", "cubic_cell_side_angstrom": 10.775, "positions_angstrom": {"Nb": [[1.61, 1.28, 6.33], [10.69, 8.87, 5.25], [7.48, 2.95, 0.96], [8.69, 7.04, 6.99], [10.45, 7.03, 2.02], [7.19, 8.08, 4.56], [8.21, 0.4, 3.04], [6.26, 2.37, 5.37], [3.08, 9.57, 1.43], [1.88, 4.12, 8.02], [4.38, 2.93, 2.85], [8.24, 1.21, 8.53]], "O": [[9.1, 8.19, 8.32], [5.86, 4.1, 9.12], [0.41, 10.69, 5.78], [8.28, 3.2, 8.45], [2.79, 10.2, 3.24], [4.26, 8.09, 1.84], [2.92, 2.54, 7.25], [1.97, 5.04, 6.09], [0.84, 1.98, 0.45], [4.45, 10.69, 0.99], [1.82, 7.74, 1.28], [3.54, 6.96, 4.41], [4.36, 0.83, 9.06], [7.91, 9.41, 3.23], [6.81, 4.81, 0.52], [6.21, 6.23, 4.94], [9.02, 3.64, 0.15], [3.27, 4.36, 3.67], [10.01, 0.68, 3.08], [4.81, 5.62, 1.79], [6.74, 9.04, 0.5], [7.41, 0.92, 1.39], [1.13, 5.91, 3.16], [5.61, 9.05, 4.43], [5.86, 3.95, 3.93], [4.98, 3.54, 6.32], [8.59, 6.55, 5.06], [1.78, 6.02, 8.55], [7.82, 6.91, 10.36], [7.12, 6.94, 2.85], [9.41, 8.33, 1.27], [1.57, 0.48, 8.27], [9.64, 0.81, 9.67], [4.18, 6.09, 7.1], [8.82, 8.94, 5.56], [0.61, 3.72, 9.27], [7.51, 10.22, 9.03], [3.37, 3.83, 9.24], [7.11, 6.13, 7.92], [5.34, 2.97, 1.19], [6.87, 8.06, 6.59], [1.25, 10.47, 1.31], [4.88, 1.64, 4.13], [0.12, 6.16, 0.22], [10.71, 8.35, 3.5], [7.64, 3.69, 5.61], [2.55, 9.52, 10.22], [9.41, 5.35, 7.7], [2.53, 4.87, 0.81], [9.1, 1.43, 6.91], [0.58, 2.96, 6.8], [7.46, 1.07, 4.59], [9.31, 5.69, 2.47], [9.9, 4.29, 4.83], [6.78, 1.77, 9.92], [3.0, 2.03, 2.14], [1.58, 2.08, 4.55], [0.51, 3.36, 2.49], [1.88, 8.58, 5.36], [1.92, 8.44, 8.14], [5.03, 6.57, 10.03], [5.04, 9.13, 9.06], [0.01, 7.34, 6.4], [4.06, 8.54, 6.78], [10.72, 9.08, 10.02], [3.2, 0.13, 6.18], [6.33, 1.54, 7.1], [7.99, 3.17, 2.69]], "Zr": [[5.45, 7.41, 7.98], [5.86, 10.69, 10.3], [0.6, 4.06, 0.55], [7.77, 4.96, 9.41], [1.02, 4.22, 4.32], [3.03, 6.37, 2.42], [1.11, 1.35, 2.51], [4.57, 4.71, 10.7], [4.56, 5.27, 5.2], [2.27, 7.06, 6.68], [3.35, 9.97, 8.19], [1.33, 7.66, 9.96], [8.59, 8.76, 10.2], [4.84, 2.61, 8.19], [6.23, 7.13, 1.04], [3.69, 9.32, 4.83], [7.85, 5.04, 3.89], [0.77, 0.25, 10.12], [9.38, 3.51, 6.72]]}}, "density": {"method": "The volume that VASP's r²SCAN+rVV10 gave after the learned potential's quench.", "known_error": "It was 4% from the measured density (root mean square) in 45 oxide glasses and dense films.", "g_per_cm3": 5.22}, "thermal_conductivity": {"method": "Calculated by the harmonic theory of Allen and Feldman, in r²SCAN+rVV10 without spin, by our plane-wave PAW DFT code. That relaxed the cell's atoms again at its volume, to 0.003 eV/Å, and found its force constants by perturbation theory, at 500 eV and Γ. They were interpolated to 4×4×4 wavevectors, with the long-ranged forces of the Born charges. A mode's diffusivity sums its couplings to the others by the heat flux, and we gave that sum's delta function a Gaussian's standard deviation of 1.2 meV, which is four spacings of the lower half of the modes. The modes have Bose–Einstein statistics, and the structure is frozen at every temperature. Anharmonicity, the long free paths of sound waves, any electrons' heat and a film's interfaces are left out.", "known_error": "It usually reads low, and it failed its check on films. For about 55 bulk oxide glasses at room temperature, it gave a median 0.8 of the measured value, and 0.65 to 1.1 for eight in ten. About a quarter of those were measured as diffusivities, which we multiplied by our own heat capacities. For 19 oxide and nitride films the median was 0.8 too, but that range was 0.5 to 1.6, and it predicted the changes between one laboratory's films no better than assuming none. In–Zn and In–Ga–Zn oxides read 0.45 to 0.75, and no oxide of Hf or Zr could be checked. Other temperatures are nearly unchecked, and the cold values can be much lower still, as Si₃N₄'s was at 100 K.", "at_300_k_w_per_m_k": 0.979, "along_x_y_and_z_at_300_k_w_per_m_k": [0.962, 0.962, 1.01], "by_temperature_w_per_m_k": {"100 K": 0.462, "150 K": 0.66, "200 K": 0.803, "250 K": 0.906, "300 K": 0.979, "400 K": 1.07, "500 K": 1.12, "600 K": 1.16}}, "dielectric_response": {"method": "Perturbation theory in r²SCAN+rVV10 by our DFT code, on a shifted 2×2×2 mesh, with the ions' part from the harmonic modes at Γ. One soft mode can dominate that part in a cell.", "known_error": "These weren't themselves checked against measurements. In 356 oxide cells both constants were a median 2% above those of a method in VASP, whose static constant erred by about 25% against measured oxides. That one was 1.6 to 1.8 times too high for five of nine films with much La or Zr, and only 0.4 to 0.6 of the four highest measured constants, those of Nb₂O₅, SrTa₂O₆, LaLuO₃ and a bismuth borate.", "electronic_dielectric_constant": 4.88, "static_dielectric_constant": 24.9, "mean_born_charges_e": {"Nb": 6.13, "O": -2.59, "Zr": 5.4}}, "run_times": ["r²SCAN+rVV10 relaxation, perturbation theory with a field and Allen–Feldman sums in our DFT code (99 atoms): 521 s on 16 vCPUs (AMD EPYC)."]}